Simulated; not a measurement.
{"formula": "YGa2", "space_group": "P6/mmm", "property": "relaxed structure and ground state", "method": {"name": "BEEF-vdW", "program": "VASP 6.6.1", "in_general": "The crystal is relaxed with density functional theory in VASP, a plane-wave PAW code, using BEEF-vdW, a nonlocal van der Waals functional that was trained on molecules, solids and surfaces, with spin. DFT starts from a learned potential's guess (PET-MAD or PET-OMat) where that lies near the starting structure, and from the starting structure too where the guess goes far. A few collinear magnetic orders are tried wherever a moment survives, and the relaxation keeps the starting symmetry unless such an order lowers it. All this is at 0 K, for perfectly ordered crystals, without zero-point energy, spin–orbit coupling or a Hubbard U. VASP gives the energies, forces and stresses, and our own optimiser moves the atoms and the cell, with the stress corrected for the finite cutoff."}, "values": {"volume_Å3_per_atom": 21.29, "density_g_per_cm3": 5.94, "formation_energy_eV_per_atom": -0.62, "band_gap_eV": 0.0, "magnetic_order": "none"}, "structure": {"cell": {"a": 4.246, "c": 4.09}, "sites": [["Y", "1a", 0, 0, 0], ["Ga", "2d", "1/3", "2/3", 0.5]], "relaxed_in": "BEEF-vdW", "starting_structure": "a measured one from the Crystallography Open Database", "before_relaxation": {"space_group": "P6/mmm", "cell": {"a": 4.217, "c": 4.111}, "sites": [["Y", "1a", 0, 0, 0], ["Ga", "2d", "1/3", "2/3", 0.5]]}}, "measured": ["Measured at an unlisted temperature: a = 4.217 Å and c = 4.111 Å (Yatsenko et al., Journal of the Less-Common Metals 64, 185, 1979; COD 1523117). The relaxed volume is 0.9% larger."], "notes_on_the_results": {"notes": ["Relaxed YGa₂: space group P6/mmm, 3 atoms in the primitive cell, 21.29 Å³ per atom, 5.94 g/cm³", "Neighbours: Y has 12 Ga at 3.19 Å. Ga has 3 Ga at 2.45 Å and 6 Y at 3.19 Å.", "Formation energy: −0.620 eV per atom, from hcp Y (space group P6_3/mmc) and α-Ga (space group Cmce).", "Magnetism: no moments. No lower state came from starting with parallel spins.", "Band gap (BEEF-vdW): none, so it is a metal. The density of states at the Fermi level, averaged over about 0.1 eV, is 0.42 per eV per atom."]}, "run_times": {"this_calculation": ["VASP, BEEF-vdW single point, 3 runs (3 atoms, light settings): from 21 s (5×5×5 k-mesh, spin-polarised) to 35 s (8×8×8 k-mesh, spin-polarised) on 16 vCPUs, summing to 87 s.", "The learned potential PET-OMat, finite-difference Hessian to precondition DFT's relaxation, 2 runs (3 atoms): 10 to 11 s each on 4 vCPUs (AMD EPYC).", "VASP, BEEF-vdW relaxation, 2 runs (3 atoms): 78 s (7×7×7 k-mesh, 4 steps) and 3.0 min (13×13×13 k-mesh, 3 steps) on 16 vCPUs (AMD EPYC).", "VASP, BEEF-vdW single point with band energies (3 atoms, 810 k-points, bands at 162 k-points): 57 s on 16 vCPUs (Intel Xeon).", "Together these used 1.8 vCPU-hours."]}}